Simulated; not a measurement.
{"material": "amorphous Hf₂Si₂O₅N₂", "defect": "Br in place of O", "method": "These results are calculated by density functional theory, in the hybrid HSE06 unless a key names another functional. The film is modelled by 6 periodic cells, with no surface, which were chosen from 12 for a low energy, a wide gap and few dangling bonds. First the learned potential PET-MAD-S 1.6 quenched them from the melt at about 70 K/ps, with springs to keep hot anions from pairing. r²SCAN then aged each by keeping whichever of over 100 local disturbances lowered it, and r²SCAN+rVV10 relaxed it to zero stress. Plain r²SCAN then relaxed its atoms once more. Each site is a random O atom of a cell. The film only relaxes about the defect, and isn't melted or annealed with it, so an impurity that was there during growth may be bonded otherwise. Our plane-wave PAW DFT code relaxed each charge at fixed volume and spin, first in r²SCAN (500 eV) from distorted starts and from the neighbouring charges' structures, and then in HSE06 (450 eV) from the best of those, at Γ. Spin–orbit coupling and zero-point motion are left out. Charged cells have Kumagai and Oba's correction, and vertical levels that of Gake et al., both in our own code, with the film's dielectric constants from perturbation theory in r²SCAN, at Γ in one to three of its cells.", "known_error": "In our tests, mostly on vacancies, H and main-group guests in oxides and nitrides, a site's thermodynamic level in HSE06 moved by 0.05 eV in VASP at the same structures (root mean square), by 0.2 in a cell four times as large, and by 0.2 with 60% more starts, which moved a mean of six sites by 0.1. Most hardly moved, and a few by 1 eV or more. Those starts moved HSE06's vertical levels by 0.4 eV, and formation energies in both HSE06 and r²SCAN by 0.2, apart from two sites in Si₃N₄. Where we compared them, HSE06's gaps of such cells lay from about 1.5 eV under measured ones (SiO₂ and AlN) to about 1 over (Nb₂O₅), so whether a level near an edge is in a real film's gap isn't settled.", "check_against_measurements": "We found no measured level of an identified defect in an amorphous nitride. In HSE06, eleven vertical levels in amorphous oxides were 0.9 eV from measured absorption, photoemission and detrapping energies (root mean square), which misses our bar of 0.6, though an absorption also has the attraction that these leave out. The error in a change was 1.2 eV, against 2.1 for predicting none. HSE06's thermodynamic levels in two silicate glasses failed against redox potentials in melts: under 80% of pairs were in order, and changes were worse than predicting none. A melt compensates each charge and these cells don't, and the errors follow the defect's charge, by about 1 eV for each unit.", "definitions": "A level is the Fermi level at which two relaxed charges are equal in energy, whatever barrier lies between them. A vertical level keeps the atoms of its first charge, and has no attraction between electron and hole. Each method's edges are its own highest filled and lowest empty levels of the same cell with nothing added. They can be tail states, and they and the film's own traps can lie on the miscoordinated atoms that a fast quench leaves. U is the level at which a charge gains an electron less that at which it loses one. It is given only at sites where every carrier is on or beside the defect, so its mean needn't be the difference of the mean levels. A carrier counts as spread if under about half of it lies in a sphere of 15 atoms' volume. So small a cell can't hold a shallow, hydrogen-like state. A state with no unpaired electron is spin-restricted. Each method has its own state of each charge, which is the lowest that it found, except that one with a spread carrier has to be 0.7 eV lower to count, and one with a carrier trapped elsewhere 0.5 eV. Charges that weren't tried can be lower, as the film itself can trap further carriers. A bond is any contact within 0.45 Å of the covalent radii's sum that no third atom bridges at over 80°. Formation energies have the Fermi level at the method's own valence edge, and exchange atoms with solid Br₂ and O₂ molecules. They leave out what the glass itself gained, where undoing the defect shows a gain. An atom's spin or share is that in its Voronoi cell.", "charges_tried": ["+1", "0", "−1"], "site": "4 of 6", "place_angstrom": [5.58, 7.3, 8.75], "bonds_of_the_O_that_was_there_in_r2scan": "Si at 1.67, Hf at 2.10, Hf at 2.29 Å", "the_host_cells_atoms_by_number_of_bonds_in_r2scan": {"Hf": {"5": 7, "6": 10, "7": 2, "9": 1}, "N": {"3": 12, "4": 8}, "O": {"2": 21, "3": 29}, "Si": {"4": 19, "5": 1}}, "structure_before_relaxing_made_from_the_r2scan_host": {"lattice_angstrom": [[10.876, -0.064, -0.208], [-0.064, 11.077, -0.252], [-0.207, -0.256, 11.695]], "positions_angstrom": {"Hf1": [4.78, 10.76, 4.33], "Hf2": [4.6, 4.97, 7.13], "Hf3": [8.33, 6.34, 6.22], "Hf4": [5.16, 3.08, 9.85], "Hf5": [0.09, 10.51, 6.63], "Hf6": [8.18, 7.62, 2.85], "Hf7": [7.34, 10.61, 2.22], "Hf8": [6.65, -0.38, 10.93], "Hf9": [1.3, 1.28, 0.93], "Hf10": [2.22, 3.99, 10.44], "Hf11": [4.92, 8.63, 1.07], "Hf12": [3.78, 6.69, 9.64], "Hf13": [10.32, 2.46, 8.62], "Hf14": [0.69, 7.73, 10.58], "Hf15": [10.52, 0.1, 3.29], "Hf16": [7.01, 2.77, 0.82], "Hf17": [1.5, 6.82, 6.31], "Hf18": [8.03, 11.08, 7.68], "Hf19": [4.77, 5.28, 1.6], "Hf20": [4.99, 7.99, 6.64], "N21": [1.23, 8.74, 6.93], "N22": [5.94, 4.15, 11.49], "N23": [5.22, 6.91, -0.14], "N24": [10.38, 5.94, 6.03], "N25": [1.42, 2.44, 9.31], "N26": [2.34, 0.2, 10.92], "N27": [2.92, 3.88, 3.04], "N28": [2.6, 6.42, 4.58], "N29": [2.5, 8.68, 9.62], "N30": [9.64, 3.83, 10.02], "N31": [3.97, 4.68, 9.17], "N32": [8.99, 10.16, 6.06], "N33": [3.35, 6.75, 7.4], "N34": [7.63, 6.15, 10.36], "N35": [4.21, 8.77, 4.86], "N36": [0.73, 7.76, 0.91], "N37": [2.93, 9.2, 0.6], "N38": [7.1, 5.98, 1.68], "N39": [9.95, 5.52, 0.33], "N40": [0.99, 3.45, 0.55], "O41": [4.41, 1.54, 3.95], "O42": [8.0, 5.79, 4.16], "O43": [3.06, 1.56, 1.74], "O44": [8.05, 7.36, 7.91], "O45": [10.43, 0.84, 11.08], "O46": [8.97, 2.98, 0.71], "O47": [1.92, 6.05, 10.22], "O48": [5.91, 6.26, 6.28], "O49": [10.16, 6.56, 9.58], "O50": [6.83, 10.48, 4.31], "O51": [2.95, 5.06, 0.72], "O52": [0.26, 1.72, 2.59], "O53": [1.83, -0.13, 8.32], "O54": [3.73, 4.13, 5.65], "O55": [3.91, 1.2, 8.81], "O56": [4.19, 7.27, 2.45], "O57": [6.6, 0.81, 1.16], "O58": [8.64, 1.17, 3.49], "O59": [5.48, 5.11, 3.51], "O60": [5.2, 10.19, 2.43], "O61": [0.64, 0.15, 5.17], "O62": [4.99, 0.52, 6.43], "O63": [2.11, 8.69, 3.16], "O64": [3.95, 9.69, 7.68], "O65": [9.67, 3.47, 4.57], "O66": [7.55, 3.47, 2.97], "O67": [4.72, 9.78, 11.01], "O68": [9.97, 7.06, 2.67], "O69": [0.77, 10.41, 1.72], "O70": [10.16, 0.51, 8.09], "O71": [6.14, -0.03, 8.81], "O72": [7.81, 8.03, 4.84], "O73": [7.32, 2.53, 5.41], "O74": [7.0, 8.71, 1.55], "O75": [5.14, 3.16, 1.84], "O76": [10.6, 3.35, 6.96], "O77": [6.58, 9.43, 6.66], "O78": [10.43, 9.32, 10.37], "O79": [1.26, 4.31, 5.27], "O80": [3.6, 2.69, 10.92], "O81": [8.03, 4.54, 6.93], "O82": [9.02, 9.62, 2.91], "O83": [6.49, 1.7, 10.66], "O84": [7.12, 8.82, 10.09], "O85": [5.87, 3.34, 7.69], "O86": [8.47, -0.17, 9.84], "O87": [0.91, 5.44, 2.44], "O88": [8.6, 10.68, 0.28], "O89": [8.11, 2.01, 7.83], "Si90": [10.18, 3.81, 0.02], "Si91": [-0.07, 6.49, 1.67], "Si92": [9.51, 10.56, 10.77], "Si93": [2.67, 4.69, 4.55], "Si94": [1.86, 4.35, 1.74], "Si95": [8.36, 2.63, 4.15], "Si96": [4.78, 0.11, 7.95], "Si97": [7.03, 5.05, 3.13], "Si98": [7.62, 9.53, 5.4], "Si99": [3.04, 9.82, 10.88], "Si100": [2.33, 9.36, 8.07], "Si101": [9.25, 5.5, 10.38], "Si102": [1.62, 9.0, 1.64], "Si103": [3.32, 7.76, 3.81], "Si104": [7.16, 7.45, 9.27], "Si105": [10.62, 4.28, 5.64], "Si106": [7.31, 3.11, 6.94], "Si107": [6.72, 6.01, -0.08], "Si108": [2.34, 1.04, 9.47], "Si109": [3.94, 2.45, 2.72], "Br110": [5.58, 7.3, 8.75]}}, "gap_in_hse06_ev": 4.31, "gap_in_r2scan_ev": 3.32, "levels": [{"charges": "+1/0", "above_valence_edge_in_hse06_ev": 3.43, "below_conduction_edge_in_hse06_ev": 0.88, "above_valence_edge_in_r2scan_ev": 2.72, "notes_on_hse06": ["Here a carrier lies mainly on the film's atoms beyond the defect's first neighbours at charge 0, in a trap that the film has anyway or that the defect made."]}, {"charges": "0/−1", "above_valence_edge_in_hse06_ev": 3.61, "below_conduction_edge_in_hse06_ev": 0.71, "above_valence_edge_in_r2scan_ev": 2.94, "notes_on_hse06": ["Here a carrier lies mainly on the film's atoms beyond the defect's first neighbours at charge 0 and −1, in a trap that the film has anyway or that the defect made."]}], "states_in_hse06": [{"charge": "+1", "unpaired_electrons": 0, "lowest_of_the_charges_tried_at_fermi_levels": "below 3.43 eV", "formation_energy_in_r2scan_ev": 3.41, "correction_included_in_hse06_ev": 0.24, "bonds_of_the_added_Br": "Hf at 2.60, Si at 2.67, Hf at 2.69 Å", "unpaired_electrons_tried_in_either_method": [0], "starts": {"HSE06": 1, "r²SCAN": 9}, "largest_force_ev_per_angstrom": 0.036, "relaxed_positions_of_atoms_that_moved_over_0.15_angstrom": {"Hf1": [4.92, 10.81, 4.28], "Hf3": [8.46, 6.09, 6.05], "Hf4": [4.99, 3.04, 9.62], "Hf5": [0.08, 10.6, 6.75], "Hf6": [8.43, 7.76, 3.01], "Hf8": [6.5, -0.14, 11.03], "Hf10": [1.93, 3.97, 10.33], "Hf12": [3.52, 6.6, 9.67], "Hf13": [10.16, 2.53, 8.48], "Hf14": [0.73, 7.99, 10.72], "Hf15": [10.63, 0.3, 3.26], "Hf16": [7.01, 3.09, 0.66], "Hf18": [8.15, 10.83, 8.06], "Hf20": [4.89, 8.0, 6.49], "N22": [6.14, 4.16, 10.82], "N24": [10.52, 5.76, 5.99], "N25": [1.19, 2.35, 9.32], "N27": [3.09, 3.97, 2.93], "N30": [9.93, 4.05, 9.97], "N31": [3.72, 4.65, 9.1], "N32": [8.96, 10.19, 6.28], "N34": [7.81, 6.37, 10.46], "N36": [0.6, 7.95, 0.99], "N38": [6.97, 5.41, 1.37], "N39": [10.09, 5.58, 0.39], "O41": [4.6, 1.59, 3.85], "O42": [7.99, 5.83, 3.97], "O44": [8.3, 7.01, 7.72], "O45": [9.99, 0.3, 12.51], "O46": [9.0, 3.07, 0.49], "O47": [1.65, 6.14, 10.25], "O49": [9.96, 6.95, 9.66], "O50": [6.93, 10.35, 4.29], "O51": [3.05, 4.9, 0.51], "O52": [0.66, 1.91, 2.84], "O57": [6.96, 1.01, 1.19], "O60": [5.33, 10.3, 2.31], "O61": [0.52, 0.21, 5.26], "O63": [2.04, 8.54, 3.23], "O68": [10.13, 6.91, 2.83], "O69": [1.13, 10.53, 2.0], "O70": [10.13, 0.5, 8.33], "O72": [8.12, 8.03, 4.97], "O73": [7.27, 2.37, 5.41], "O74": [6.93, 8.44, 1.89], "O75": [5.17, 3.25, 1.66], "O76": [10.75, 3.13, 6.76], "O77": [6.5, 9.28, 6.59], "O78": [10.42, 9.52, 10.53], "O79": [1.2, 4.11, 4.86], "O80": [3.29, 2.5, 10.58], "O81": [8.04, 4.35, 6.87], "O82": [9.16, 9.65, 2.82], "O83": [6.01, 1.7, 10.77], "O84": [8.23, 9.1, 9.18], "O86": [8.47, 0.34, 10.35], "O87": [1.21, 5.56, 2.3], "O88": [8.1, 10.02, 0.17], "O89": [8.03, 1.92, 7.92], "Si91": [0.06, 6.56, 1.74], "Si92": [9.25, 10.44, 11.16], "Si94": [1.98, 4.33, 1.64], "Si101": [9.36, 5.6, 10.5], "Si104": [8.33, 7.5, 9.23], "Si105": [10.71, 4.12, 5.49], "Si106": [7.25, 2.96, 6.94], "Si107": [6.69, 5.97, -0.3], "Si108": [2.4, 1.18, 9.63], "Si109": [4.07, 2.5, 2.64], "Br110": [5.69, 7.89, 9.06]}}, {"charge": "0", "unpaired_electrons": 1, "carriers": "some trapped elsewhere in the film", "lowest_of_the_charges_tried_at_fermi_levels": "above 3.43 eV and below 3.61 eV", "formation_energy_in_r2scan_ev": 6.13, "bonds_of_the_added_Br": "Hf at 2.59, Si at 2.68, Hf at 2.69 Å", "atoms_with_most_spin": [{"atom": "Hf11", "spin": 0.23, "from_the_added_atom_angstrom": 3.8, "bonds": "O at 2.06, O at 2.15, O at 2.17, O at 2.19, N at 2.20, N at 2.25 Å"}, {"atom": "Hf8", "spin": 0.21, "from_the_added_atom_angstrom": 3.6, "bonds": "O at 1.98, O at 2.06, O at 2.08, O at 2.18, O at 2.18, O at 2.31 Å"}, {"atom": "Hf7", "spin": 0.18, "from_the_added_atom_angstrom": 5.5, "bonds": "O at 2.01, O at 2.12, O at 2.17, O at 2.17, O at 2.17, O at 2.22, O at 2.41 Å"}], "other_minima": [{"uncorrected_energy_over_this_in_hse06_ev": 0.08, "unpaired_electrons": 1}, {"uncorrected_energy_over_this_in_hse06_ev": 0.53, "unpaired_electrons": 1}], "unpaired_electrons_tried_in_either_method": [1], "starts": {"HSE06": 3, "r²SCAN": 17}, "largest_force_ev_per_angstrom": 0.025, "relaxed_positions_of_atoms_that_moved_over_0.15_angstrom": {"Hf1": [4.93, 10.81, 4.3], "Hf3": [8.45, 6.08, 6.06], "Hf4": [5.02, 2.98, 9.65], "Hf5": [0.05, 10.6, 6.76], "Hf6": [8.46, 7.76, 3.04], "Hf7": [7.38, 10.49, 2.12], "Hf8": [6.51, -0.24, 11.14], "Hf9": [1.39, 1.29, 1.08], "Hf10": [1.96, 3.96, 10.34], "Hf12": [3.53, 6.59, 9.7], "Hf13": [10.16, 2.54, 8.48], "Hf14": [0.73, 7.97, 10.73], "Hf15": [10.61, 0.31, 3.26], "Hf16": [7.01, 3.06, 0.67], "Hf18": [8.13, 10.85, 8.11], "Hf19": [4.74, 5.42, 1.65], "Hf20": [4.86, 7.98, 6.49], "N22": [6.19, 4.13, 10.8], "N24": [10.51, 5.77, 6.0], "N25": [1.2, 2.38, 9.29], "N26": [2.19, 0.18, 11.0], "N27": [3.09, 3.97, 2.95], "N30": [9.92, 4.03, 9.98], "N31": [3.74, 4.64, 9.13], "N32": [8.93, 10.2, 6.32], "N34": [7.81, 6.36, 10.47], "N36": [0.55, 7.98, 1.01], "N37": [2.86, 9.07, 0.53], "N38": [6.96, 5.4, 1.37], "N39": [10.11, 5.58, 0.39], "O41": [4.62, 1.62, 3.87], "O42": [7.98, 5.83, 3.99], "O43": [3.2, 1.61, 1.7], "O44": [8.29, 7.01, 7.73], "O45": [10.07, 0.33, 12.47], "O46": [9.01, 3.07, 0.52], "O47": [1.65, 6.12, 10.28], "O49": [9.96, 6.94, 9.66], "O50": [6.93, 10.33, 4.29], "O51": [3.08, 4.89, 0.52], "O52": [0.68, 1.91, 2.87], "O57": [7.0, 1.01, 1.23], "O61": [0.48, 0.21, 5.27], "O63": [2.05, 8.53, 3.21], "O68": [10.14, 6.86, 2.86], "O69": [1.14, 10.54, 2.01], "O70": [10.13, 0.52, 8.34], "O72": [8.14, 8.03, 5.01], "O73": [7.29, 2.37, 5.43], "O74": [6.92, 8.38, 1.96], "O75": [5.19, 3.27, 1.68], "O76": [10.74, 3.14, 6.75], "O77": [6.46, 9.24, 6.58], "O78": [10.46, 9.52, 10.48], "O79": [1.2, 4.16, 4.87], "O80": [3.29, 2.48, 10.59], "O81": [8.04, 4.35, 6.89], "O82": [9.17, 9.64, 2.85], "O83": [5.98, 1.64, 10.83], "O84": [8.21, 9.09, 9.2], "O86": [8.47, 0.33, 10.38], "O87": [1.25, 5.59, 2.28], "O88": [8.24, 9.98, 0.2], "O89": [8.03, 1.93, 7.95], "Si91": [0.06, 6.56, 1.74], "Si92": [9.31, 10.45, 11.14], "Si94": [2.01, 4.34, 1.64], "Si101": [9.36, 5.59, 10.51], "Si104": [8.33, 7.49, 9.24], "Si105": [10.71, 4.14, 5.49], "Si106": [7.25, 2.95, 6.96], "Si107": [6.68, 5.94, -0.31], "Si108": [2.38, 1.18, 9.62], "Si109": [4.1, 2.51, 2.65], "Br110": [5.68, 7.88, 9.05]}}, {"charge": "−1", "unpaired_electrons": 0, "carriers": "some trapped elsewhere in the film", "lowest_of_the_charges_tried_at_fermi_levels": "above 3.61 eV", "formation_energy_in_r2scan_ev": 9.06, "correction_included_in_hse06_ev": 0.03, "bonds_of_the_added_Br": "Hf at 2.60, Si at 2.69, Hf at 2.69 Å", "trapped_pairs": [{"what": "a pair of electrons", "mainly_on": [{"atom": "Hf11", "share": 0.23, "from_the_added_atom_angstrom": 3.7, "bonds": "O at 2.03, O at 2.15, O at 2.18, N at 2.26, O at 2.28, N at 2.31 Å"}, {"atom": "Hf8", "share": 0.2, "from_the_added_atom_angstrom": 3.5, "bonds": "O at 2.02, O at 2.07, O at 2.08, O at 2.19, O at 2.23, O at 2.40 Å"}, {"atom": "Hf7", "share": 0.2, "from_the_added_atom_angstrom": 5.4, "bonds": "O at 2.01, O at 2.15, O at 2.15, O at 2.16, O at 2.22, O at 2.27, O at 2.62 Å"}]}], "other_minima": [{"uncorrected_energy_over_this_in_hse06_ev": 0.11, "unpaired_electrons": 2}], "unpaired_electrons_tried_in_either_method": [0, 2], "starts": {"HSE06": 2, "r²SCAN": 19}, "largest_force_ev_per_angstrom": 0.016, "relaxed_positions_of_atoms_that_moved_over_0.15_angstrom": {"Hf1": [4.94, 10.8, 4.3], "Hf3": [8.46, 6.08, 6.06], "Hf4": [5.04, 2.95, 9.67], "Hf5": [0.03, 10.6, 6.76], "Hf6": [8.47, 7.77, 3.06], "Hf7": [7.33, 10.41, 2.05], "Hf8": [6.52, -0.32, 11.2], "Hf9": [1.41, 1.28, 1.1], "Hf10": [1.98, 3.96, 10.34], "Hf11": [5.07, 8.77, 0.96], "Hf12": [3.54, 6.59, 9.73], "Hf13": [10.18, 2.55, 8.47], "Hf14": [0.74, 7.97, 10.75], "Hf15": [10.6, 0.31, 3.26], "Hf16": [7.02, 3.03, 0.67], "Hf18": [8.13, 10.86, 8.14], "Hf19": [4.75, 5.45, 1.65], "Hf20": [4.86, 7.97, 6.49], "N22": [6.24, 4.1, 10.78], "N24": [10.53, 5.79, 6.03], "N25": [1.22, 2.39, 9.28], "N26": [2.17, 0.19, 10.99], "N27": [3.1, 3.96, 2.95], "N30": [9.92, 4.03, 9.98], "N31": [3.76, 4.64, 9.16], "N32": [8.91, 10.22, 6.34], "N34": [7.81, 6.34, 10.46], "N36": [0.53, 7.98, 1.03], "N37": [2.83, 9.05, 0.49], "N38": [6.97, 5.38, 1.36], "N39": [10.12, 5.57, 0.39], "O41": [4.65, 1.62, 3.88], "O42": [7.97, 5.84, 4.0], "O43": [3.23, 1.6, 1.71], "O44": [8.3, 7.02, 7.73], "O45": [10.1, 0.35, 12.46], "O46": [9.03, 3.07, 0.53], "O47": [1.66, 6.11, 10.29], "O48": [5.79, 6.21, 6.35], "O49": [9.97, 6.93, 9.67], "O50": [6.93, 10.31, 4.28], "O51": [3.1, 4.88, 0.52], "O52": [0.7, 1.91, 2.89], "O54": [3.59, 4.05, 5.68], "O57": [7.05, 1.0, 1.25], "O61": [0.47, 0.19, 5.26], "O63": [2.06, 8.52, 3.2], "O65": [9.53, 3.58, 4.56], "O67": [4.57, 9.89, 10.99], "O68": [10.13, 6.81, 2.87], "O69": [1.16, 10.54, 2.01], "O70": [10.14, 0.53, 8.34], "O72": [8.17, 8.03, 5.03], "O74": [6.9, 8.3, 1.99], "O75": [5.2, 3.27, 1.68], "O76": [10.75, 3.14, 6.74], "O77": [6.45, 9.22, 6.56], "O78": [10.49, 9.52, 10.46], "O79": [1.2, 4.17, 4.86], "O80": [3.29, 2.47, 10.6], "O81": [8.05, 4.36, 6.94], "O82": [9.18, 9.63, 2.85], "O83": [5.97, 1.6, 10.86], "O84": [8.21, 9.08, 9.21], "O86": [8.49, 0.33, 10.39], "O87": [1.26, 5.59, 2.27], "O88": [8.33, 9.96, 0.2], "O89": [8.03, 1.94, 7.97], "Si91": [0.07, 6.55, 1.75], "Si92": [9.35, 10.45, 11.15], "Si94": [2.02, 4.33, 1.64], "Si101": [9.36, 5.58, 10.51], "Si104": [8.33, 7.49, 9.24], "Si105": [10.72, 4.16, 5.5], "Si106": [7.26, 2.97, 6.98], "Si107": [6.69, 5.91, -0.31], "Si108": [2.38, 1.18, 9.62], "Si109": [4.12, 2.51, 2.65], "Br110": [5.68, 7.89, 9.06]}}]}